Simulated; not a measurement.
{"title": "First ligand exchange, on α-cristobalite SiO₂(101) with 4.9 single silanols per nm²: SiH(NMe₂)₃ binds at O–H and loses H as H₂", "sort": "first ligand exchange", "process": "Steps of this sort occur in a precursor's half-cycle of atomic layer deposition. These molecules and this surface are one of many combinations that were calculated for comparison, and need not be a working process.", "equation": "O–H* + SiH(NMe₂)₃ → O–Si(NMe₂)₃* + H₂", "notation": "A star marks what is bound to the surface. NMe₂ is dimethylamido.", "surface": "α-cristobalite SiO₂(101) with 4.9 single silanols per nm²", "molecules": ["SiH(NMe₂)₃, tris(dimethylamino)silane (3DMAS)", "H₂, hydrogen"], "series": [{"series": "on several surfaces: SiH(NMe₂)₃ binds at X–H and loses H as H₂", "what_changes": "the surface", "here": "α-cristobalite SiO₂(101) with 4.9 single silanols per nm²"}, {"series": "on α-cristobalite SiO₂(101) with 4.9 single silanols per nm²: Si(NMe₂)₃L binds at O–H and loses L as HL", "what_changes": "the ligand L", "here": "H"}, {"series": "on α-cristobalite SiO₂(101) with 4.9 single silanols per nm²: a precursor of Si binds at O–H and loses H as H₂", "what_changes": "the rest of the precursor", "here": "SiH(NMe₂)₃"}, {"series": "on α-cristobalite SiO₂(101) with 4.9 single silanols per nm²: SiH(NMe₂)₃ binds at O–H and loses L as HL", "what_changes": "which ligand L reacts", "here": "H"}], "method": {"slab": "The slab was cut from the bulk crystal, with two sheets of tetrahedra. Its lowest layers are held at the bulk's places, and their cut bonds are capped with H. Its top was annealed with the learned potential PET-MAD-S 1.6, and r²SCAN+rVV10 then chose among several forms. The cell has r²SCAN+rVV10's own lattice constants. For this record DFT relaxed all but the 40 held atoms of the slab's 112 (Si₃₂H₁₆O₆₄), in a periodic cell of 12.86 by 12.86 Å at 99° (1.63 nm²) that is 27.5 Å high.", "dft": "Plane-wave PAW DFT in our DFT code, with a cutoff of 540 eV (around which the plane waves fade out), the Γ point alone, Gaussian smearing of 0.01 eV and a dipole correction. Each gas is one molecule in a box, at the same cutoff. Structures were converged on r²SCAN+rVV10's own forces, to 0.03 eV/Å unless a doubt says otherwise, by our optimiser, in which a learned potential only chooses the next point. Each energy is then a single point with a search for lower electronic states, magnetic ones included. The values in HSE06-D3(BJ), rev-vdW-DF2, RPBE and ωB97M-V are such single points on r²SCAN+rVV10's structures, and not those methods' own minima or saddles. RPBE has no dispersion term, so can put a state that dispersion binds, as it does a large adsorbed molecule, far too high.", "search": "Paths were searched with the potential PET-MAD (PET-MAD-S 1.6, learned from r²SCAN without spin), with D3(BJ) added. From 4 choices of reacting atoms it relaxed 224 poses with the bonds half made, tried to climb from 32 of them to saddles, and drove the bonds from 20 other starts, and found 50 paths, repeats included. The choices were of these sorts: at an OH bonded to one Si, with that group's own hydrogen; at an OH bonded to one Si, whose proton is passed on by an OH bonded to one Si. A second learned potential made 190 further searches for saddles and relaxed 200 poses of the adsorbed gas. The path that is given began as the second potential's proposal. 10 of the lowest paths were then tried in DFT. The record gives one that runs downhill from the gas if there is one, and otherwise the lowest, preferring those without side reactions. Each saddle has a negative curvature in DFT, and was followed down on both sides. A lower path, or another reaction altogether, may exist. Any barrier between the gas and the path's start wasn't searched for in DFT.", "clusters": "A value “on a cluster” is the slab's in ωB97M-V, plus the named method's less ωB97M-V's on C6H23N3OSi2, which is cut from each structure around the reacting atoms, with H on its 3 cut bonds. A gas is its own cluster. Those runs are our DFT code's, all-electron and scalar-relativistic, with the functionals in x2c-TZVPPall with added diffuse functions, and with no counterpoise correction. CCSD(T) is on restricted Hartree–Fock orbitals, with a frozen core and frozen natural orbitals, in x2c-TZVPPall, and MP2 adds the step to x2c-QZVPPall with diffuse functions, without extrapolating. Whatever the cluster leaves out, such as most of a molecule's binding by dispersion, stays the hybrid's. As a test of the cut, the change from r²SCAN+rVV10 to ωB97M-V in the barrier differs by 0.07 eV between cluster and slab, or 4% of that value.", "zero_point_terms": "They are harmonic, from the vibrations of 8 atoms at and around the reacting bonds, with all the others held. Each is for r²SCAN+rVV10's own states, and needn't suit a method whose value is between others. None is given for a value whose free molecule isn't wholly among those atoms.", "warnings": "The optimiser's points go through the program's interface for dynamics, which can warn of a trajectory's energy whenever the search jumps to an unrelated structure. A real change of electronic state at a given structure shows against its single point, and is then listed as a doubt."}, "known_errors": ["This sort of step missed our check against measurements. Against 4 measured apparent activation energies, of silanes with silica's OH and of water with Al–CH₃, with zero-point terms added, r²SCAN+rVV10 was off by 0.27 eV on average (31% of their mean size), and too low in 2. On the same structures the error was 0.26 eV (30%) in HSE06-D3(BJ), 0.28 eV (33%) in rev-vdW-DF2, 0.48 eV (56%) in RPBE. Of 5 differences over 0.3 eV between those cases, r²SCAN+rVV10 had the right sign in 3, and was off by 0.45 eV (55%) on average. One reference was measured in supercritical CO₂, and one is our slope through two measured rates. No barrier of a metal precursor, or on a nitride, was checked. As a rough test of energies, one molecule's ligand exchanges in r²SCAN+rVV10 released this share of a whole cycle's measured heat, which includes the film's condensation: 72% for Al₂O₃.", "In 97 random steps of this kind, searched with one potential, a second search with twice the tries found a path more than 0.1 eV lower, or one with no barrier, in 16, where barriers averaged 0.9 eV. Three slower ones hadn't ended, and neither search can find a mechanism that wasn't among its routes.", "On our structures, mostly of non-metals, VASP's single points repeated 133 of r²SCAN+rVV10's barriers to 0.008 eV on average (1% of their mean size), and 159 reaction energies to 0.012 eV (1%). A finer k-mesh moved such values by under 0.01 eV on average (under 1%), and by 0.17 eV at most.", "Energies are electronic ones, extrapolated to no smearing, with no zero-point, thermal or entropy terms and no spin–orbit coupling. They hold for this slab and coverage, and the slab's size wasn't varied for this case."], "reacting_bonds": {"site_and_mechanism": "at an OH bonded to one Si, with that group's own hydrogen", "bonds_to_form": ["H109–H114", "Si113–O105"], "bonds_to_break": ["O105–H109", "Si113–H114"]}, "outcome": "One saddle was found on the path.", "values": [{"quantity": "barrier", "definition": "The energy of the saddle less that of the adsorbed complex. The path itself starts 0.11 eV above the latter, and no barrier between those two was calculated.", "eV": {"r²SCAN+rVV10": 1.78, "CCSD(T) on a cluster": 2.01, "HSE06-D3(BJ)": 1.9, "rev-vdW-DF2": 1.74, "RPBE": 1.82, "ωB97M-V": 1.95}, "agreement": "The slab's 4 methods with dispersion span 0.21 eV, or 12% of r²SCAN+rVV10's value.", "zero_point_term_to_add_eV": {"r²SCAN+rVV10": -0.1}}, {"quantity": "saddle's energy from the gas", "definition": "The energy of the saddle less that of the reactants apart. It's negative where the saddle lies below the gas's level.", "eV": {"r²SCAN+rVV10": 0.79, "CCSD(T) on a cluster": 1.02, "HSE06-D3(BJ)": 0.89, "rev-vdW-DF2": 0.85, "RPBE": 2.13, "ωB97M-V": 0.97}, "agreement": "The slab's 4 methods with dispersion agree on the sign, and span 0.18 eV, or 23% of r²SCAN+rVV10's value. RPBE, without dispersion, has the same sign as r²SCAN+rVV10."}, {"quantity": "reverse barrier", "definition": "The energy of the saddle less that of the path's end.", "eV": {"r²SCAN+rVV10": 2.74, "CCSD(T) on a cluster": 2.99, "HSE06-D3(BJ)": 2.78, "rev-vdW-DF2": 2.67, "RPBE": 2.68, "ωB97M-V": 2.91}, "agreement": "The slab's 4 methods with dispersion span 0.24 eV, or 9% of r²SCAN+rVV10's value.", "zero_point_term_to_add_eV": {"r²SCAN+rVV10": 0.05}}, {"quantity": "largest rise", "definition": "Each method's own largest rise from one state to a later one, between the reactants and the products, among the states that it calculated. In r²SCAN+rVV10 it's from the adsorbed complex to the saddle.", "eV": {"r²SCAN+rVV10": 1.78, "CCSD(T) on a cluster": 2.01, "HSE06-D3(BJ)": 1.9, "rev-vdW-DF2": 1.74, "RPBE": 2.13, "ωB97M-V": 1.95}, "agreement": "The slab's 4 methods with dispersion span 0.21 eV, or 12% of r²SCAN+rVV10's value.", "zero_point_term_to_add_eV": {"r²SCAN+rVV10": -0.1}}, {"quantity": "adsorption energy", "definition": "The energy of the adsorbed complex less that of the reactants apart. It's negative where the gas binds, before it reacts. Only places near the reacting sites were searched.", "eV": {"r²SCAN+rVV10": -0.99, "CCSD(T) on a cluster": -0.99, "HSE06-D3(BJ)": -1.01, "rev-vdW-DF2": -0.89, "RPBE": 0.31, "ωB97M-V": -0.98}, "agreement": "The slab's 4 methods with dispersion agree on the sign, and span 0.12 eV, or 12% of r²SCAN+rVV10's value. RPBE, without dispersion, has the opposite sign to r²SCAN+rVV10."}, {"quantity": "reaction energy", "definition": "The energy of the products apart less that of the reactants apart. It's negative where the step releases energy. The surface after was relaxed from this path's end, and may not be in its lowest form.", "eV": {"r²SCAN+rVV10": -1.91, "CCSD(T) on a cluster": -1.91, "HSE06-D3(BJ)": -1.82, "rev-vdW-DF2": -1.75, "RPBE": -0.55, "ωB97M-V": -1.88}, "agreement": "The slab's 4 methods with dispersion agree on the sign, and span 0.16 eV, or 8% of r²SCAN+rVV10's value. RPBE, without dispersion, has the same sign as r²SCAN+rVV10."}, {"quantity": "reaction energy before anything leaves", "definition": "The energy of the path's end less that of the reactants apart.", "eV": {"r²SCAN+rVV10": -1.96, "CCSD(T) on a cluster": -1.97, "HSE06-D3(BJ)": -1.89, "rev-vdW-DF2": -1.81, "RPBE": -0.55, "ωB97M-V": -1.94}, "agreement": "The slab's 4 methods with dispersion agree on the sign, and span 0.15 eV, or 8% of r²SCAN+rVV10's value. RPBE, without dispersion, has the same sign as r²SCAN+rVV10."}, {"quantity": "desorption energy of what leaves", "definition": "The energy of the products apart less that of the path's end. It includes the surface's relaxation afterwards, and no barrier to it was searched for.", "eV": {"r²SCAN+rVV10": 0.05, "CCSD(T) on a cluster": 0.06, "HSE06-D3(BJ)": 0.07, "rev-vdW-DF2": 0.06, "RPBE": 0.0, "ωB97M-V": 0.06}, "agreement": "The slab's 4 methods with dispersion agree on the sign, and span 0.02 eV.", "zero_point_term_to_add_eV": {"r²SCAN+rVV10": -0.06}}], "rate_constants": {"about": "log₁₀ of rates in s⁻¹ over one saddle at one site, by harmonic transition-state theory. Each takes its method's energies, and r²SCAN+rVV10's quantum vibrations of the atoms that the zero-point terms cover, with those under 50 cm⁻¹ raised to that. The spread is that of the methods with dispersion. It isn't the whole error, since tunnelling, other paths, anharmonic motion and the other atoms' entropy are left out. None is given where a barrier is too low for the theory, or from a molecule that the method binds by under 3kT. They haven't been checked against measurements, and aren't rates of growth or etching.", "tables": [{"of": "From the adsorbed complex over the saddle. The molecule can desorb instead, so this doesn't rank gases by how readily they react.", "rates": [{"celsius": 100, "log10_per_second": {"r²SCAN+rVV10": -9.9, "CCSD(T) on a cluster": -12.9, "HSE06-D3(BJ)": -11.5, "rev-vdW-DF2": -9.3, "RPBE": null, "ωB97M-V": -12.1}, "spread_in_decades": 3.6}, {"celsius": 200, "log10_per_second": {"r²SCAN+rVV10": -5.0, "CCSD(T) on a cluster": -7.4, "HSE06-D3(BJ)": -6.3, "rev-vdW-DF2": -4.5, "RPBE": null, "ωB97M-V": -6.8}, "spread_in_decades": 2.9}, {"celsius": 300, "log10_per_second": {"r²SCAN+rVV10": -1.8, "CCSD(T) on a cluster": -3.8, "HSE06-D3(BJ)": -2.9, "rev-vdW-DF2": -1.4, "RPBE": null, "ωB97M-V": -3.3}, "spread_in_decades": 2.4}, {"celsius": 400, "log10_per_second": {"r²SCAN+rVV10": 0.4, "CCSD(T) on a cluster": -1.3, "HSE06-D3(BJ)": -0.5, "rev-vdW-DF2": 0.7, "RPBE": null, "ωB97M-V": -0.8}, "spread_in_decades": 2.0}]}]}, "notes": ["A separate search over sites and conformers found no product of this equation alone that lies more than 0.05 eV below this path's."], "states": {"about": "All of these are r²SCAN+rVV10's, unless a key names another method. An atom's number is its place in the cell, and a bonded neighbour is any atom within about 1.3 times the sum of the covalent radii, which at a saddle can be a mere contact. Energies count from the surface before the step, with any arriving gas far away. An imaginary wavenumber is from DFT's curvature along a direction that the optimiser's model gave, so its size is a lower limit. Stiff vibrations are the harmonic ones above 1300 cm⁻¹, of the atoms around the reacting bonds alone. A slab's gap and edges are those of the whole thin slab at its k-points, surface states and underside included, so they aren't the material's own. Where a molecule has no bound empty level, its LUMO is a state of its box. The dipole is the whole cell's, and is positive where its positive end is on top.", "in_order": [{"state": "the surface before the step", "is": "a minimum", "lengths_Å": {"O105–H109": 0.96}, "stiff_vibrations_per_cm": [3799], "bonded_neighbours_Å": {"O105": "H109 0.96, Si81 1.63", "H109": "O105 0.96"}, "bader_charges_e": {"O105": -1.45, "H109": 0.62}, "gap_eV": {"r²SCAN+rVV10": 6.72, "HSE06-D3(BJ)": 7.77}, "band_edges_from_the_vacuum_eV": {"r²SCAN+rVV10": {"highest_filled": -8.31, "lowest_empty": -1.59}, "HSE06-D3(BJ)": {"highest_filled": -9.17, "lowest_empty": -1.4}}, "dipole_e_Å": -0.08}, {"state": "the arriving gas", "is": "a molecule of SiC₆H₁₉N₃", "lengths_Å": {"Si113–H114": 1.49}, "stiff_vibrations_per_cm": [2166], "bonded_neighbours_Å": {"Si113": "H114 1.49, N116 1.71, N134 1.72, N125 1.72", "H114": "Si113 1.49"}, "bader_charges_e": {"Si113": 3.12, "H114": -0.72}, "homo_lumo_gap_eV": {"r²SCAN+rVV10": 4.7, "HSE06-D3(BJ)": 5.07}}, {"state": "the adsorbed complex", "is": "a minimum off the path, the lowest that was found with the gas whole, which may lie at another site", "energy_eV": -0.99, "lengths_Å": {"Si113–H114": 1.48, "N116–H109": 1.59, "Si113–H109": 2.69}, "stiff_vibrations_per_cm": [2229, 2344], "bonded_neighbours_Å": {"H109": "O105 1.04", "Si113": "H114 1.48, N134 1.70, N125 1.71, N116 1.77", "H114": "Si113 1.48", "N116": "C117 1.47, C115 1.47, Si113 1.77"}, "bader_charges_e": {"H109": 0.62, "Si113": 3.11, "H114": -0.7, "N116": -1.47, "sum over the atoms from the gas": 0.12}, "gap_eV": {"r²SCAN+rVV10": 4.12, "HSE06-D3(BJ)": 4.94}, "dipole_e_Å": 0.39}, {"state": "the path's start", "is": "a minimum", "energy_eV": -0.89, "lengths_Å": {"H109–H114": 1.98, "Si113–O105": 3.65, "O105–H109": 0.96, "Si113–H114": 1.49}}, {"state": "the saddle", "is": "a saddle", "energy_eV": 0.79, "lengths_Å": {"H109–H114": 0.96, "Si113–O105": 1.99, "O105–H109": 1.25, "Si113–H114": 1.68}, "angles_deg": {"O105–H109–H114": 145, "Si113–H114–H109": 82, "H109–O105–Si113": 63, "H114–Si113–O105": 69}, "imaginary_wavenumber_per_cm": 1006, "stiff_vibrations_per_cm": [1786, 2172], "bonded_neighbours_Å": {"O105": "H109 1.25, Si81 1.61, Si113 1.99", "H109": "H114 0.96, O105 1.25, Si113 1.82", "Si113": "H114 1.68, H109 1.82, N125 1.71, N134 1.74, N116 1.78, O105 1.99", "H114": "H109 0.96, Si113 1.68"}, "bader_charges_e": {"O105": -1.56, "H109": 0.45, "Si113": 3.15, "H114": -0.52}, "gap_eV": {"r²SCAN+rVV10": 4.12, "HSE06-D3(BJ)": 4.93}, "dipole_e_Å": 0.47}, {"state": "the path's end", "is": "a minimum", "energy_eV": -1.96, "lengths_Å": {"H109–H114": 0.74, "Si113–O105": 1.64, "O105–H109": 5.01, "Si113–H114": 5.21}, "stiff_vibrations_per_cm": [4394], "bonded_neighbours_Å": {"O105": "Si81 1.60, Si113 1.64", "H109": "H114 0.74", "Si113": "O105 1.64, N134 1.70, N125 1.70, N116 1.76", "H114": "H109 0.74"}, "bader_charges_e": {"O105": -1.69, "H109": 0.02, "Si113": 3.24, "H114": -0.02}, "gap_eV": {"r²SCAN+rVV10": 4.21, "HSE06-D3(BJ)": 5.08}, "dipole_e_Å": 0.41}, {"state": "the surface after the step", "is": "a minimum", "lengths_Å": {"Si113–O105": 1.64}, "bonded_neighbours_Å": {"O105": "Si81 1.60, Si113 1.64", "Si113": "O105 1.64, N134 1.70, N125 1.70, N116 1.76"}, "bader_charges_e": {"O105": -1.69, "Si113": 3.25}, "gap_eV": {"r²SCAN+rVV10": 4.21, "HSE06-D3(BJ)": 5.06}, "band_edges_from_the_vacuum_eV": {"r²SCAN+rVV10": {"highest_filled": -5.24, "lowest_empty": -1.03}, "HSE06-D3(BJ)": {"highest_filled": -5.93, "lowest_empty": -0.87}}, "dipole_e_Å": 0.43}, {"state": "the leaving gas", "is": "a molecule of H₂", "lengths_Å": {"H109–H114": 0.74}, "stiff_vibrations_per_cm": [4427], "bonded_neighbours_Å": {"H109": "H114 0.74", "H114": "H109 0.74"}, "bader_charges_e": {"H109": 0.0, "H114": 0.0}, "homo_lumo_gap_eV": {"r²SCAN+rVV10": 10.91, "HSE06-D3(BJ)": 11.49}}]}, "structures": {"about": "Positions in Å of the reacting groups and the atoms that hold them, with the vacuum along +z. The slab is periodic in its plane, so two bonded atoms may be printed a cell apart. The minima and saddles are r²SCAN+rVV10's.", "the path's start": "Si81 5.06 12.28 12.80; O105 4.97 11.63 14.28; H109 4.38 10.89 14.41; Si113 2.56 10.01 16.48; H114 3.15 9.54 15.19; C115 0.29 8.94 15.48; N116 0.86 10.17 16.06; C117 -0.08 10.78 17.00; H118 0.00 8.23 16.27; H119 1.01 8.45 14.83; H120 -0.60 9.18 14.89; H121 0.38 11.61 17.52; H122 -0.42 10.05 17.75; H123 -0.96 11.14 16.47; C124 2.59 12.81 16.53; N125 3.05 11.54 17.06; C126 4.35 11.68 17.71; H127 1.59 12.70 16.09; H128 3.26 13.20 15.76; H129 2.52 13.55 17.33; H130 5.10 12.07 17.01; H131 4.70 10.72 18.08; H132 4.28 12.37 18.56; C133 2.70 8.92 19.01; N134 2.98 8.80 17.60; C135 3.52 7.51 17.21; H136 2.31 9.91 19.24; H137 3.61 8.77 19.61; H138 1.96 8.17 19.34; H139 2.82 6.70 17.43; H140 3.75 7.50 16.14; H141 4.45 7.30 17.76", "the saddle": "Si81 5.03 12.31 12.77; O105 4.85 11.58 14.19; H109 5.20 10.52 14.74; Si113 4.48 11.42 16.14; H114 5.22 10.03 15.56; C115 2.62 9.46 15.80; N116 2.79 10.92 15.91; C117 1.88 11.44 16.95; H118 2.90 8.95 16.73; H119 3.23 9.06 14.99; H120 1.57 9.23 15.58; H121 2.01 12.51 17.06; H122 2.06 10.96 17.92; H123 0.85 11.23 16.65; C124 3.76 14.00 15.53; N125 4.53 13.12 16.39; C126 5.69 13.79 16.93; H127 2.95 13.45 15.05; H128 4.37 14.45 14.74; H129 3.31 14.81 16.11; H130 6.29 14.25 16.13; H131 6.32 13.09 17.47; H132 5.39 14.59 17.62; C133 4.84 11.51 18.91; N134 5.13 10.85 17.64; C135 5.92 9.66 17.87; H136 4.22 12.39 18.76; H137 5.76 11.81 19.43; H138 4.30 10.82 19.58; H139 5.38 8.93 18.49; H140 6.17 9.16 16.93; H141 6.86 9.90 18.38", "the path's end": "Si81 5.04 12.29 12.75; O105 4.89 11.51 14.15; H109 4.85 7.04 16.39; Si113 4.52 11.77 15.72; H114 5.00 6.76 17.07; C115 2.68 9.80 15.87; N116 2.85 11.26 15.88; C117 1.97 11.88 16.88; H118 2.93 9.35 16.84; H119 3.33 9.35 15.11; H120 1.64 9.55 15.63; H121 2.15 12.95 16.94; H122 2.11 11.44 17.88; H123 0.92 11.72 16.59; C124 3.90 14.45 15.53; N125 4.67 13.41 16.18; C126 5.90 13.92 16.77; H127 3.01 14.05 15.06; H128 4.48 14.97 14.75; H129 3.58 15.21 16.26; H130 6.53 14.41 16.02; H131 6.47 13.11 17.22; H132 5.66 14.65 17.55; C133 5.34 10.56 18.04; N134 5.56 10.77 16.62; C135 6.81 10.23 16.14; H136 4.39 10.99 18.35; H137 6.13 11.03 18.64; H138 5.33 9.50 18.28; H139 6.87 9.15 16.32; H140 6.91 10.40 15.07; H141 7.68 10.69 16.64"}, "run_times": ["search for the step's paths with the learned potential PET-MAD and D3(BJ) (141 atoms): 5,622 s on 16 vCPUs (AMD EPYC).", "first guesses at the step's saddles with the learned potential PET-MAD and D3(BJ) (141 atoms): 498 s on 16 vCPUs (AMD EPYC).", "searches for saddles and their ends with a learned potential, and not DFT, 3 runs (141 atoms): 48 to 106 s each on one shared H100.", "turning groups about their bonds, with no energies: 3 s on 4 vCPUs (AMD EPYC).", "relaxations with a learned potential, and not DFT, 2 runs (139 to 141 atoms): 47 to 61 s each on one shared H100.", "checks of the proposed structures with the learned potential PET-MAD and D3(BJ), 2 runs (141 atoms): 79 to 338 s each on 8 vCPUs (AMD EPYC).", "r²SCAN+rVV10 relaxation in our DFT code, with the learned potential PET-MAD choosing the steps, 10 runs (112 to 141 atoms): 40 to 147 s each on 16 vCPUs (AMD EPYC, AMD EPYC 9755, Intel Xeon, Intel Xeon 6975P-C).", "r²SCAN+rVV10 single point in our DFT code, with a search for lower electronic states, 13 runs (112 to 141 atoms): 43 to 145 s each on 16 vCPUs (AMD EPYC, Intel Xeon).", "r²SCAN+rVV10 relaxation of a molecule in our DFT code, with the learned potential PET-MAD choosing the steps, 2 runs (2 to 29 atoms): 36 to 43 s each on 8 vCPUs (AMD EPYC, Intel Xeon).", "r²SCAN+rVV10 single point of a molecule in our DFT code, with a search for lower electronic states, 2 runs (2 to 29 atoms): 16 to 45 s each on 8 vCPUs (AMD EPYC).", "r²SCAN+rVV10 search for saddles and their ends in our DFT code, with the learned potential PET-MAD choosing the steps (141 atoms): 4,894 s on 16 vCPUs (Intel Xeon Platinum 8259CL).", "search for the lowest product with the learned potential PET-MAD and D3(BJ) (141 atoms): 1,109 s on 16 vCPUs (AMD EPYC).", "rev-vdW-DF2 single point of a molecule in our DFT code, with a search for lower electronic states, 2 runs (2 to 29 atoms): 13 to 37 s each on 8 vCPUs (AMD EPYC, Intel Xeon).", "RPBE single point of a molecule in our DFT code, with a search for lower electronic states, 2 runs (2 to 29 atoms): 6 to 26 s each on 8 vCPUs (AMD EPYC, Intel Xeon).", "HSE06-D3(BJ) single point of a molecule in our DFT code, with a search for lower electronic states (29 atoms): 10 s on one H200.", "ωB97M-V single point of a molecule in our DFT code, with a search for lower electronic states (29 atoms): 14 s on one H200.", "HSE06-D3(BJ) single point of a molecule in our DFT code, with a search for lower electronic states (2 atoms): 14 s on 8 vCPUs (Intel Xeon).", "ωB97M-V single point of a molecule in our DFT code, with a search for lower electronic states (2 atoms): 47 s on 8 vCPUs (Intel Xeon).", "rev-vdW-DF2 single point in our DFT code, with a search for lower electronic states (112 atoms): 34 s on 16 vCPUs (AMD EPYC).", "RPBE single point in our DFT code, with a search for lower electronic states (112 atoms): 29 s on 16 vCPUs (AMD EPYC).", "HSE06-D3(BJ) single point in our DFT code, with a search for lower electronic states (112 atoms): 18 s on one H200.", "ωB97M-V single point in our DFT code, with a search for lower electronic states (112 atoms): 29 s on one H200.", "rev-vdW-DF2 single points on 4 structures in our DFT code, with a search for lower electronic states (141 atoms): 205 s on 16 vCPUs (AMD EPYC).", "RPBE single points on 4 structures in our DFT code, with a search for lower electronic states (141 atoms): 519 s on 16 vCPUs (Intel Xeon).", "HSE06-D3(BJ) single points on 4 structures in our DFT code, with a search for lower electronic states (141 atoms): 1,936 s on 16 vCPUs (Intel Xeon).", "ωB97M-V single points on 4 structures in our DFT code, with a search for lower electronic states (141 atoms): 2,376 s on 16 vCPUs (AMD EPYC).", "r²SCAN+rVV10 force constants by finite differences in our DFT code, 5 runs (112 to 141 atoms): 117 to 752 s each on 16 vCPUs (AMD EPYC).", "r²SCAN+rVV10 force constants by finite differences in our DFT code, 2 runs (2 to 29 atoms): 32 to 378 s each on 8 vCPUs (Intel Xeon).", "single points of a molecule or a capped cluster in HSE06-D3(BJ), ωB97M-V, r²SCAN+rVV10, in a triple-zeta basis, in our DFT code, 7 runs (2 to 35 atoms): 3 to 40 s each on 8 vCPUs (AMD EPYC).", "CCSD(T) of a molecule or a capped cluster in a triple-zeta basis, with MP2 in a quadruple-zeta one, in our DFT code, 2 runs (2 to 6 atoms): 3 to 7 s each on 8 vCPUs (AMD EPYC).", "CCSD(T) of a molecule or a capped cluster in a triple-zeta basis, with MP2 in a quadruple-zeta one, in our DFT code, 5 runs (29 to 35 atoms): 173 to 1,426 s each on 32 vCPUs (AMD EPYC, AMD EPYC 9755, Intel Xeon)."]}